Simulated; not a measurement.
{"material": "amorphous Mg₀.₉Sm₀.₁O₁.₀₅ on Si₃Ge", "family": "amorphous insulators on silicon, germanium and other cubic channels", "design": {"channel": "Si3Ge", "host": "Mg", "guest": "Sm", "share": 0.1, "nitrogen": 0}, "what": "one cell of amorphous Mg₀.₉Sm₀.₁O₁.₀₅", "formula": "Mg55Sm6O64", "method": "Quenched from the melt with the learned potential PET-MAD, which also gave the vibrations, and relaxed with its cell in r²SCAN (our DFT code). The gap with vibrations is from one snapshot, so its difference from the gap at rest is noisy. A gap is at Γ. It passes over one filled level for every 20 anions, and up to as many empty ones that are spread over fewer than ten atoms. The optical permittivity is from r²SCAN in VASP.", "check_against_measurements": {"summary": "This method failed its check, against internal photoemission from one group on 12 channels and photoemission from seven groups on silicon. Between channels, a change in the insulator's conduction edge over the channel's valence edge was 0.68 eV off (root mean square), where 0.5 was allowed and predicting no change gives 0.70. A change of insulator was 0.69 eV off for electrons, against 0.64, and 0.87 for holes, against 0.92. Without silica, both were about twice as far off as predicting no change. Against internal photoemission, the conduction edges of insulators other than silica lay 0.5 eV too low on silicon, on average, and 0.5 eV too high on germanium. Barriers for holes were 0.7 eV too high on average, and Al₂O₃'s and HfO₂'s on silicon 0.9 to 2.3 eV too high. Nine of the alloy channels weren't compared, SiGe among them. The channel's gap, which the barrier for electrons subtracts, is unchecked, as are the density, the permittivity and the bonds.", "properties": {}}, "known_limit": "Where our DFT code holds a lanthanide's 4f shell in the core, it uses pslibrary's PAW files with an added f projector. That projector was set by agreement with VASP, so a repeat in VASP isn't wholly independent.", "caveats": ["The learned potential treated Sm as Y. DFT has Sm with its 4f shell in the core, so the edges leave out any 4f levels.", "By our own rule, a cell is partly crystallised if its cations' strongest Bragg peak is over half a perfect crystal's. Glassy ones have 0.15 to 0.4 of it, and some lie between.", "The hybrid's gaps of these glasses can miss those of real films by about 2 eV either way. Silica's is 9.9 eV against a measured 8.9 (Afanas'ev and Stesmans, 2000)."], "quench_ps": 13.8, "partly_crystallised": false, "density_g_cm3": 3.502, "optical_permittivity_zz": 3.02, "gap_ev": {"r2scan": 3.368, "hse06": 4.295, "dielectric_dependent_pbe0": 5.772, "dielectric_dependent_pbe0_with_vibrations": 5.48}, "cations": {"Mg": {"anions_around": 4.2, "median_bond_angstrom": 1.991}, "Sm": {"anions_around": 6.5, "median_bond_angstrom": 2.371}}, "largest_force_left_ev_angstrom": 0.019, "structure_from_learned_potential": {"lattice_angstrom": [[11.533, 0.0, 0.0], [0.0, 11.533, 0.0], [0.0, 0.0, 11.533]], "sites_fractional": [["Mg", 0.999, 0.4803, 0.42], ["O", 0.504, 0.824, 0.5771], ["O", 0.0497, 0.3452, 0.8216], ["O", 0.2628, 0.5214, 0.2197], ["O", 0.3222, 0.8323, 0.7814], ["O", 0.3512, 0.781, 0.1368], ["O", 0.6441, 0.6368, 0.6324], ["Mg", 0.6752, 0.8324, 0.5781], ["O", 0.2391, 0.8562, 0.5055], ["Mg", 0.7816, 0.0717, 0.6616], ["O", 0.3451, 0.5944, 0.6529], ["O", 0.2621, 0.9594, 0.9796], ["O", 0.5174, 0.9941, 0.0819], ["O", 0.1467, 0.2107, 0.0155], ["Mg", 0.3488, 0.3617, 0.1651], ["O", 0.7787, 0.0109, 0.975], ["Mg", 0.6534, 0.5088, 0.75], ["Mg", 0.0956, 0.1665, 0.1811], ["Mg", 0.5723, 0.6366, 0.0079], ["Mg", 0.6315, 0.4725, 0.2456], ["O", 0.0495, 0.4573, 0.0343], ["Mg", 0.9609, 0.7978, 0.1556], ["Mg", 0.5411, 0.1099, 0.8856], ["Mg", 0.0486, 0.1346, 0.68], ["Mg", 0.4108, 0.9473, 0.2157], ["Mg", 0.994, 0.2963, 0.9861], ["Mg", 0.1966, 0.938, 0.8265], ["Mg", 0.9664, 0.1874, 0.4614], ["O", 0.014, 0.0148, 0.5604], ["Mg", 0.0481, 0.5148, 0.8608], ["Mg", 0.3062, 0.137, 0.2945], ["Mg", 0.9128, 0.5251, 0.124], ["Mg", 0.6674, 0.9164, 0.0674], ["O", 0.5905, 0.6273, 0.1808], ["Mg", 0.6522, 0.9012, 0.3534], ["Mg", 0.8868, 0.3083, 0.7617], ["Mg", 0.9115, 0.7268, 0.4418], ["O", 0.9388, 0.2212, 0.1308], ["O", 0.0066, 0.5261, 0.2594], ["O", 0.5023, 0.3615, 0.2464], ["Mg", 0.1809, 0.8889, 0.1093], ["O", 0.3357, 0.4177, 0.9981], ["Mg", 0.2492, 0.0132, 0.5805], ["O", 0.0152, 0.7912, 0.32], ["Mg", 0.3821, 0.4262, 0.6517], ["O", 0.3508, 0.3833, 0.4819], ["Mg", 0.7898, 0.6627, 0.9441], ["O", 0.7287, 0.1696, 0.2664], ["O", 0.2301, 0.1079, 0.4444], ["O", 0.0796, 0.2702, 0.5647], ["Mg", 0.5036, 0.0816, 0.4945], ["Mg", 0.5136, 0.3545, 0.42], ["O", 0.2757, 0.3347, 0.7401], ["Mg", 0.3045, 0.5218, 0.3909], ["Mg", 0.0513, 0.737, 0.9164], ["O", 0.9128, 0.1214, 0.7886], ["O", 0.7385, 0.7504, 0.4092], ["O", 0.992, 0.0889, 0.3166], ["Sm", 0.1049, 0.9567, 0.3909], ["Mg", 0.2923, 0.1227, 0.0121], ["O", 0.6628, 0.7815, 0.9635], ["Sm", 0.1703, 0.6794, 0.5865], ["Mg", 0.6989, 0.9026, 0.8419], ["Mg", 0.951, 0.0007, 0.9229], ["O", 0.1793, 0.6301, 0.8796], ["O", 0.0742, 0.5372, 0.6764], ["O", 0.4224, 0.6636, 0.9399], ["Mg", 0.2122, 0.2746, 0.454], ["Mg", 0.6323, 0.2789, 0.6709], ["Mg", 0.4621, 0.3402, 0.9029], ["Mg", 0.9223, 0.6103, 0.6679], ["O", 0.3904, 0.1829, 0.8861], ["O", 0.4128, 0.6485, 0.4147], ["O", 0.5802, 0.2336, 0.5136], ["Sm", 0.2697, 0.6073, 0.0464], ["Mg", 0.7301, 0.7196, 0.2228], ["O", 0.7669, 0.3994, 0.6784], ["O", 0.4052, 0.0613, 0.6274], ["Mg", 0.1178, 0.4194, 0.1915], ["O", 0.8495, 0.6809, 0.1054], ["Mg", 0.1275, 0.3812, 0.6771], ["O", 0.1931, 0.0721, 0.7302], ["O", 0.99, 0.7522, 0.5912], ["Mg", 0.4552, 0.6994, 0.2541], ["Sm", 0.8645, 0.0528, 0.1834], ["O", 0.3661, 0.1931, 0.1431], ["O", 0.1097, 0.7288, 0.096], ["Mg", 0.1157, 0.6532, 0.274], ["O", 0.5376, 0.9472, 0.8376], ["Mg", 0.4837, 0.6564, 0.5774], ["O", 0.8206, 0.1982, 0.554], ["O", 0.9129, 0.3367, 0.3896], ["Mg", 0.8406, 0.3053, 0.2425], ["O", 0.924, 0.637, 0.847], ["O", 0.5229, 0.3932, 0.745], ["Mg", 0.4473, 0.9167, 0.7011], ["Sm", 0.4217, 0.8581, 0.9606], ["O", 0.0352, 0.8837, 0.8318], ["O", 0.6587, 0.4538, 0.4152], ["O", 0.0012, 0.9505, 0.0864], ["O", 0.603, 0.2509, 0.9896], ["O", 0.7501, 0.8928, 0.2114], ["O", 0.4985, 0.8485, 0.3176], ["O", 0.4675, 0.0848, 0.3261], ["Mg", 0.7111, 0.5962, 0.4839], ["Mg", 0.7142, 0.3877, 0.9985], ["O", 0.1494, 0.5805, 0.4327], ["Mg", 0.7975, 0.3784, 0.5097], ["Mg", 0.7658, 0.1661, 0.9027], ["O", 0.6656, 0.9966, 0.4912], ["Mg", 0.7101, 0.1519, 0.4357], ["O", 0.2305, 0.9941, 0.2325], ["O", 0.191, 0.2865, 0.275], ["O", 0.8374, 0.3138, 0.921], ["Mg", 0.3266, 0.664, 0.8024], ["Sm", 0.55, 0.1807, 0.1737], ["O", 0.7839, 0.8999, 0.6966], ["Mg", 0.328, 0.1726, 0.7329], ["Mg", 0.3959, 0.82, 0.4481], ["Mg", 0.2149, 0.3264, 0.9056], ["O", 0.7691, 0.4309, 0.1543], ["O", 0.6744, 0.535, 0.9206], ["Mg", 0.9577, 0.8929, 0.6738], ["O", 0.6652, 0.1446, 0.7684], ["O", 0.8753, 0.562, 0.5045]]}, "structure_after_r2scan": {"lattice_angstrom": [[11.62, -0.155, -0.039], [-0.155, 11.615, -0.031], [-0.039, -0.031, 11.464]], "sites_fractional": [["Mg", 0.9987, 0.4882, 0.4236], ["O", 0.5055, 0.8214, 0.5811], ["O", 0.0511, 0.3452, 0.8206], ["O", 0.2568, 0.5162, 0.2232], ["O", 0.3214, 0.8307, 0.7767], ["O", 0.3483, 0.7762, 0.1428], ["O", 0.6429, 0.636, 0.632], ["Mg", 0.6748, 0.8254, 0.5816], ["O", 0.2432, 0.8565, 0.5074], ["Mg", 0.7839, 0.0655, 0.649], ["O", 0.3489, 0.5882, 0.6565], ["O", 0.2595, 0.9586, 0.9792], ["O", 0.5217, 0.9873, 0.0926], ["O", 0.1441, 0.2081, 0.0107], ["Mg", 0.341, 0.3553, 0.1683], ["O", 0.7829, 0.0105, 0.9758], ["Mg", 0.6527, 0.5084, 0.749], ["Mg", 0.0973, 0.1707, 0.1799], ["Mg", 0.5731, 0.6345, 0.006], ["Mg", 0.6298, 0.4731, 0.2401], ["O", 0.0545, 0.4632, 0.0317], ["Mg", 0.9607, 0.8007, 0.1543], ["Mg", 0.544, 0.1179, 0.8693], ["Mg", 0.0506, 0.1283, 0.6776], ["Mg", 0.412, 0.9432, 0.2242], ["Mg", 0.9946, 0.2996, 0.9836], ["Mg", 0.1976, 0.934, 0.8234], ["Mg", 0.962, 0.1945, 0.4622], ["O", 0.9917, 0.0141, 0.5618], ["Mg", 0.0456, 0.5143, 0.8547], ["Mg", 0.3075, 0.13, 0.298], ["Mg", 0.9138, 0.529, 0.12], ["Mg", 0.6693, 0.9154, 0.0693], ["O", 0.5908, 0.629, 0.1808], ["Mg", 0.6544, 0.9027, 0.3576], ["Mg", 0.8881, 0.3068, 0.7531], ["Mg", 0.908, 0.7284, 0.4452], ["O", 0.947, 0.2384, 0.137], ["O", 0.0036, 0.5247, 0.2591], ["O", 0.4977, 0.3634, 0.2443], ["Mg", 0.1798, 0.8895, 0.1105], ["O", 0.3338, 0.4117, 0.9981], ["Mg", 0.2633, 0.0106, 0.5792], ["O", 0.0094, 0.7866, 0.3199], ["Mg", 0.3844, 0.423, 0.6522], ["O", 0.35, 0.384, 0.4816], ["Mg", 0.7891, 0.6639, 0.9435], ["O", 0.7315, 0.18, 0.2698], ["O", 0.2341, 0.1088, 0.4501], ["O", 0.0822, 0.2637, 0.5654], ["Mg", 0.5085, 0.084, 0.4972], ["Mg", 0.5111, 0.357, 0.418], ["O", 0.2753, 0.3319, 0.7387], ["Mg", 0.3005, 0.5223, 0.3933], ["Mg", 0.0503, 0.735, 0.915], ["O", 0.9187, 0.1164, 0.7906], ["O", 0.7374, 0.754, 0.4139], ["O", 0.9968, 0.097, 0.3184], ["Sm", 0.0994, 0.9553, 0.3963], ["Mg", 0.2887, 0.1228, 0.0076], ["O", 0.6644, 0.781, 0.9634], ["Sm", 0.1702, 0.6822, 0.5994], ["Mg", 0.6997, 0.9039, 0.8439], ["Mg", 0.9588, 0.0011, 0.9244], ["O", 0.1759, 0.6341, 0.8658], ["O", 0.0614, 0.5271, 0.6686], ["O", 0.4235, 0.6601, 0.9408], ["Mg", 0.212, 0.2724, 0.4534], ["Mg", 0.6389, 0.2804, 0.6675], ["Mg", 0.4604, 0.3387, 0.9031], ["Mg", 0.9154, 0.6047, 0.6669], ["O", 0.3908, 0.1795, 0.8832], ["O", 0.413, 0.6469, 0.4165], ["O", 0.5805, 0.2386, 0.5105], ["Sm", 0.2625, 0.6016, 0.0459], ["Mg", 0.731, 0.7218, 0.2237], ["O", 0.7708, 0.4084, 0.6789], ["O", 0.4141, 0.0621, 0.633], ["Mg", 0.1107, 0.4162, 0.1953], ["O", 0.8485, 0.6824, 0.1059], ["Mg", 0.1283, 0.3788, 0.6752], ["O", 0.1946, 0.0656, 0.7238], ["O", 0.9865, 0.7513, 0.5957], ["Mg", 0.457, 0.6985, 0.2559], ["Sm", 0.8634, 0.0608, 0.1837], ["O", 0.3598, 0.1873, 0.1444], ["O", 0.1046, 0.7308, 0.0924], ["Mg", 0.1119, 0.6537, 0.2757], ["O", 0.5425, 0.9519, 0.8398], ["Mg", 0.483, 0.6541, 0.5787], ["O", 0.8196, 0.2084, 0.5598], ["O", 0.9137, 0.3433, 0.3945], ["Mg", 0.8429, 0.3167, 0.2442], ["O", 0.922, 0.6343, 0.8468], ["O", 0.5252, 0.3879, 0.743], ["Mg", 0.4512, 0.9162, 0.7032], ["Sm", 0.4223, 0.8585, 0.9658], ["O", 0.0353, 0.8819, 0.8336], ["O", 0.6573, 0.456, 0.4112], ["O", 0.0052, 0.955, 0.0898], ["O", 0.5985, 0.2544, 0.9825], ["O", 0.75, 0.8932, 0.2147], ["O", 0.5018, 0.8464, 0.3226], ["O", 0.4665, 0.0824, 0.3306], ["Mg", 0.7069, 0.5984, 0.4814], ["Mg", 0.7161, 0.3848, 0.991], ["O", 0.1493, 0.5851, 0.4352], ["Mg", 0.7973, 0.3887, 0.508], ["Mg", 0.7778, 0.1583, 0.8918], ["O", 0.6707, 0.0032, 0.4947], ["Mg", 0.7101, 0.1611, 0.4371], ["O", 0.2337, 0.9847, 0.2399], ["O", 0.1922, 0.2862, 0.2753], ["O", 0.839, 0.3103, 0.916], ["Mg", 0.3308, 0.664, 0.8026], ["Sm", 0.5495, 0.1812, 0.17], ["O", 0.7812, 0.8962, 0.6986], ["Mg", 0.3266, 0.1724, 0.7302], ["Mg", 0.3975, 0.8167, 0.4507], ["Mg", 0.2123, 0.3254, 0.9031], ["O", 0.7676, 0.4328, 0.1496], ["O", 0.6742, 0.5342, 0.9199], ["Mg", 0.9516, 0.8904, 0.6781], ["O", 0.6731, 0.1451, 0.7602], ["O", 0.8697, 0.5653, 0.5001]]}, "run_times": ["r²SCAN and HSE06 on the channel's crystal in our DFT code (8 atoms): 120 s on 16 vCPUs (Intel Xeon).", "melt, quench and vibrations of the glass with PET-MAD, 6 runs (125 atoms): 2,139 to 2,365 s each on 4 vCPUs (AMD EPYC).", "r²SCAN relaxation of the glass in our DFT code, 6 runs (125 atoms): 99 to 243 s each on 16 vCPUs (AMD EPYC).", "levels of the glass in our DFT code, once with HSE06 and twice with dielectric-dependent PBE0, 6 runs (125 atoms): 297 to 491 s each on 16 vCPUs (AMD EPYC, Intel Xeon).", "melt and quench of the insulator on the channel with PET-MAD, 10 runs (237 atoms): 718 to 1,491 s each on 16 vCPUs (AMD EPYC, Intel Xeon).", "r²SCAN relaxation of the stack in our DFT code, 10 runs (237 atoms): 140 to 295 s each on 16 vCPUs (AMD EPYC)."]}